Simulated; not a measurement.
{"formula": "CdSiAs2", "space_group": "I-42d", "property": "band gap under pressure", "method": {"name": "r²SCAN, from cells of slightly less and more volume with the shape and atoms relaxed, at 0 K", "program": "dft", "known_error": "In our tests of r²SCAN on nine mostly stiff crystals without moments, the gap's dE/d ln V was on average 1.0 eV from the measured one and its dE/dP 7 meV per GPa, though a soft crystal's error per GPa can be many times that."}, "values": {"gap_slope_with_pressure_meV_per_GPa": 102, "gap_slope_with_log_volume_eV": -6.98, "least_direct_gap_slope_with_log_volume_eV": -6.98, "hydrostatic_bulk_modulus_GPa": 68.4}, "structure": {"cell": {"a": 5.918, "c": 10.934}, "sites": [["Cd", "4a", 0, 0, 0], ["Si", "4b", 0, 0, 0.5], ["As", "8d", 0.2905, 0.25, 0.125]], "relaxed_in": "r²SCAN", "starting_structure": "a calculated one from the Materials Project"}, "ground_state": {"method": "r²SCAN", "program": "dft", "energy_above_hull_meV_per_atom": 0, "band_gap_eV": 1.09, "magnetic_order": "none"}, "notes_on_the_results": {"notes": ["With 2% less and more volume (steps of 0.02 in ln V), and the shape and atoms relaxed, the pressure changes by +1.43 and −1.30 GPa, which is a bulk modulus of 68.4 GPa. Each 1% of volume changes a by 0.30% and c by 0.40%.", "The r²SCAN gap changes by +141 meV when squeezed and by −138 meV when stretched, so dE/d ln V is −6.98 eV and dE/dP is 102.0 meV per GPa.", "The gap stays direct, so the least direct gap has nearly the same slope.", "The remaining notes are on the crystal's structure and ground state.", "At its size, the gap in r²SCAN is typically 20 to 40% too narrow, by our tests, and can be under half the real one."]}, "run_times": {"this_property": ["r²SCAN relaxation in a fixed cell, 7 runs (8 atoms, 200 k-points): from 11 s (1 step) to 25 s (2 steps) on 4 vCPUs (AMD EPYC), summing to 1.9 min.", "r²SCAN single point with band energies, 3 runs (8 atoms, bands at 37 k-points): from 8 s (75 k-points) to 10 s (147 k-points) on 4 vCPUs (AMD EPYC), summing to 27 s.", "Together these used 9.3 vCPU-minutes."]}}